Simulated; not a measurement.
{"formula": "MnRh5In4", "space_group": "P4/mmm", "property": "relaxed structure and formation energy", "method": {"name": "r²SCAN", "program": "dft", "known_error": "On magnetic metals in our tests, it missed measured formation enthalpies by 0.08 eV per atom and volumes by 2% on average. Its competing phases and elements may have used any of our builds. Put on one zero, their energies agreed within 0.13 meV per atom in nine of ten, but about one magnetic run in fifty ended in another state."}, "notes": ["A learned potential took the relaxation's first steps, and DFT finished it. No distortion of lower symmetry was looked for, except any that an order of spins or orbitals brings, so the crystal may be unstable against one.", "The hull is built from a list of measured and predicted phases of these elements, in the same method. Most of those were relaxed by a learned potential and then loosely by DFT, which in a few left the potential's cell as it was.", "In our tests the cohesive energies of 22 transition metals missed by 0.4 eV per atom on average, and a compound carries its elements' errors in proportion.", "The states at the Fermi level are averaged over about 0.1 eV.", "A label such as Rh1 counts that element's sites, in the structure's order.", "The formation energy is relative to antiferromagnetic δ-Mn (lower in r²SCAN than its usual form), fcc Rh and tetragonal In.", "Our list of phases has no other structure of this formula, so none was compared.", "r²SCAN can give a metal moments that are too large, or that the real one lacks, and can choose the wrong order."], "values": {"formation_energy_eV_per_atom": -0.517, "energy_above_hull_meV_per_atom": 17, "cohesive_energy_eV_per_atom": 4.52, "band_gap_eV": 0.0, "states_at_fermi_level_per_eV_per_atom": 0.25, "unenhanced_sommerfeld_coefficient_mJ_per_K2_per_mol_of_atoms": 0.58, "density_g_per_cm3": 10.69, "volume_Å3_per_atom": 15.98, "magnetic_order": "ferromagnetic", "kind_of_order_is_decided_in_this_method": true, "net_moment_μB_per_formula_unit": 4.72, "dimensions_of_bonding": 3, "is_polar": false, "nearest_neighbours_Å": {"Mn–Rh": 2.69, "Rh–In": 2.73}, "neighbours": {"Mn": "8 Rh at 2.69 Å and 2 In at 3.04 Å", "Rh1": "8 In at 2.77 Å and 6 Rh (4 at 3.18 and 2 at 3.22 Å)", "Rh2": "4 Mn at 2.69 Å, 4 In at 2.73 Å and 6 Rh (1 at 2.96, 4 at 3.18 and 1 at 3.21 Å)", "Rh3": "8 In (4 at 2.76 and 4 at 2.79 Å) and 6 Rh (4 at 3.18, 1 at 3.21 and 1 at 3.22 Å)", "In1": "8 Rh (4 at 2.73 and 4 at 2.79 Å), 1 Mn at 3.04 Å and 5 In (4 at 3.18 and 1 at 3.25 Å)", "In2": "8 Rh (4 at 2.76 and 4 at 2.77 Å) and 6 In (4 at 3.18, 1 at 3.24 and 1 at 3.25 Å)"}, "shortest_distances_of_other_pairs_Å": {"Mn–Mn": 3.18}, "lowest_mixture_of_other_formulas": [{"formula": "MnRh6In5", "space_group": "Cmmm", "share_of_atoms": 0.8, "formation_energy_eV_per_atom": -0.533, "structure_is_from": "Alexandria"}, {"formula": "MnRh3In2", "space_group": "P-3m1", "share_of_atoms": 0.2, "formation_energy_eV_per_atom": -0.541, "structure_is_by_analogy": true}], "energy_above_that_mixture_meV_per_atom": 17}, "structure": {"cell": {"a": 3.179, "c": 15.816}, "sites": [["Mn", "1a", 0, 0, 0], ["Rh", "1d", 0.5, 0.5, 0.5], ["Rh", "2h", 0.5, 0.5, 0.0937], ["Rh", "2h", 0.5, 0.5, 0.2967], ["In", "2g", 0, 0, 0.192], ["In", "2g", 0, 0, 0.3976]], "relaxed_in": "r²SCAN", "before_relaxation": {"source": "a calculated one from the Alexandria database", "space_group": "P4/mmm", "cell": {"a": 3.208, "c": 15.933}, "sites": [["Mn", "1a", 0, 0, 0], ["Rh", "1d", 0.5, 0.5, 0.5], ["Rh", "2h", 0.5, 0.5, 0.0924], ["Rh", "2h", 0.5, 0.5, 0.2962], ["In", "2g", 0, 0, 0.1914], ["In", "2g", 0, 0, 0.3974]]}}, "notes_on_the_results": {"notes": ["Its electrons could fill whole bands, but these overlap the next by at least 1.74 eV."]}, "run_times": {"relaxation_and_ground_state": ["The learned potential PET-OMat, first guess at the structure, which DFT may not use (10 atoms): 9 s on 4 vCPUs (AMD EPYC).", "r²SCAN single point, 4 runs (10 atoms, spin-polarised): from 8 s (50 k-points) to 17 s (288 k-points, light settings) on 4 vCPUs (AMD EPYC), summing to 57 s.", "r²SCAN single point, 9 runs (spin-polarised): from 9 s (20 atoms, 144 k-points, light settings) to 54 s (40 atoms, 108 k-points, light settings) on 16 vCPUs (AMD EPYC), summing to 3.5 min.", "r²SCAN relaxation (10 atoms, 256 k-points, spin-polarised, 5 steps): 13 s on 16 vCPUs (AMD EPYC).", "r²SCAN single point with band energies (10 atoms, 576 k-points, bands at 162 k-points, spin-polarised): 25 s on 16 vCPUs (AMD EPYC).", "Together these used 70 vCPU-minutes."]}}